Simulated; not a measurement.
{"formula": "Ti3Rh2Pd", "space_group": "P4/mmm", "property": "magnetic moments under pressure", "method": {"name": "r²SCAN, from cells of slightly less and more volume with the shape and atoms relaxed, at 0 K", "program": "dft", "known_error": "In our tests of r²SCAN on three strongly magnetic metals, the net moment's fall with pressure was within 12% of the measured one in two of them, but three times too small in YFe₂, and in 29 crystals whose d ln m/d ln V was 1 or more, another meta-GGA found no magnetic order in half, and typically differed by a factor of two in the rest."}, "notes": ["The remaining notes are on the crystal's structure and ground state.", "r²SCAN can give a metal moments that are too large, or that the real one lacks, and can choose the wrong order."], "values": {"log_moment_slope_with_log_volume": 1.48, "hydrostatic_bulk_modulus_GPa": 180}, "structure": {"cell": {"a": 2.938, "c": 10.484}, "sites": [["Ti", "1a", 0, 0, 0], ["Ti", "2g", 0, 0, 0.3231], ["Rh", "2h", 0.5, 0.5, 0.1534], ["Pd", "1d", 0.5, 0.5, 0.5]], "relaxed_in": "r²SCAN", "starting_structure": "a calculated one from the Alexandria database"}, "ground_state": {"method": "r²SCAN", "program": "dft", "energy_above_hull_meV_per_atom": 24, "magnetic_order": "ferromagnetic"}, "notes_on_the_results": {"notes": ["With 2% less and more volume (steps of 0.02 in ln V), and the shape and atoms relaxed, in the same magnetic order, the pressure changes by +3.77 and −3.43 GPa, which is a bulk modulus of 180 GPa. Each 1% of volume changes a by 0.36% and c by 0.29%.", "The integral of the spin density's size, which is 0.35 μB per atom, changes by −3.10% when squeezed and by +2.83% when stretched, so d ln m/d ln V is 1.48. The net moment changes by −0.084 and +0.086 μB per formula unit."]}, "run_times": {"this_property": ["r²SCAN relaxation in a fixed cell, 5 runs (6 atoms, 972 k-points, spin-polarised): from 9 s (1 step) to 20 s (4 steps) on 16 vCPUs (AMD EPYC), summing to 73 s."]}}